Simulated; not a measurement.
{"formula": "Ba2PdAsH", "space_group": "P2_1/m", "property": "Bader charges", "method": {"name": "r²SCAN+rVV10, with Bader's analysis of the density", "program": "our DFT code", "known_error": "In our tests on over 100 crystals, our DFT code's and VASP's mean charges of an element differed by 0.01 e in the median, and by about 0.3 e at most, in perchlorates, where our DFT code's match a calculation with all the electrons."}, "notes": ["A Bader charge is not an oxidation state: in a salt it's usually smaller, and in an alloy it also counts how the atoms share the space.", "Our own script averages the atoms' charges, and gives any maximum of the density on a bond between two like atoms of a non-metal or metalloid to those atoms."], "caution": "The crystal's structure or ground state is in some doubt; see the notes after the results.", "values": {"mean_charges_e": {"Ba": 1.27, "Pd": -0.61, "As": -1.4, "H": -0.53}, "mean_basin_volumes_Å3": {"Ba": 29.2, "Pd": 23.8, "As": 36.0, "H": 11.6}}, "structure": {"cell": {"a": 6.792, "b": 4.557, "c": 8.82, "beta": 107.89}, "sites": [["Ba", "2e", 0.2242, 0.25, 0.4149], ["Ba", "2e", 0.2494, 0.25, 0.9551], ["Pd", "2e", 0.5673, 0.25, 0.7644], ["As", "2e", 0.6578, 0.25, 0.2935], ["H", "2e", 0.8332, 0.25, 0.8411]], "relaxed_in": "r²SCAN+rVV10", "starting_structure": "a calculated one from the Alexandria database"}, "ground_state": {"method": "r²SCAN+rVV10", "program": "our DFT code", "energy_above_hull_meV_per_atom": 15, "magnetic_order": "none"}, "notes_on_the_results": {"notes": ["The remaining notes are on the crystal's structure and ground state.", "In r²SCAN+rVV10, a gap as narrow as this crystal's is often half the real one, or less."]}, "run_times": {"this_property": ["Our DFT code, r²SCAN+rVV10 single point with Bader charges (10 atoms, 144 k-points): 50 s on 4 vCPUs (Intel Xeon)."]}}